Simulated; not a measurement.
{"formula": "KPuV2O8", "space_group": "C2/m", "property": "Bader charges", "method": {"name": "r²SCAN+U (U = 1 eV on Pu and 1 eV on V), with Bader's analysis of the density", "program": "our DFT code", "known_error": "In our tests on over 100 crystals, our DFT code's and VASP's mean charges of an element differed by 0.01 e in the median, and by about 0.3 e at most, in perchlorates, where our DFT code's match a calculation with all the electrons."}, "notes": ["Sites are numbered by element in the order of the structure's list, and are given only where an element's atoms differ by 0.05 e or more.", "A Bader charge is not an oxidation state: in a salt it's usually smaller, and in an alloy it also counts how the atoms share the space.", "Our own script averages the atoms' charges, and gives any maximum of the density on a bond between two like atoms of a non-metal or metalloid to those atoms.", "The values leave out spin–orbit coupling.", "The remaining notes are on the crystal's structure and ground state.", "r²SCAN+U can choose the wrong magnetic order, or give one to a crystal that really has none."], "caution": "The crystal's structure or ground state is in some doubt; see the notes after the results.", "values": {"mean_charges_e": {"K": 0.91, "Pu": 2.75, "V": 2.28, "O": -1.03}, "charges_of_unlike_sites_e": {"O1": -1.04, "O2": -0.89, "O3": -1.09}, "mean_basin_volumes_Å3": {"K": 21.3, "Pu": 14.8, "V": 7.8, "O": 18.4}}, "structure": {"cell": {"a": 9.085, "b": 5.864, "c": 7.861, "beta": 92.31}, "sites": [["K", "2a", 0, 0, 0], ["Pu", "2c", 0, 0, 0.5], ["V", "4i", 0.3677, 0, 0.7168], ["O", "4i", 0.2297, 0, 0.5583], ["O", "4i", 0.3013, 0, 0.9037], ["O", "8j", 0.0267, 0.251, 0.3074]], "relaxed_in": "r²SCAN+U (U = 1 eV on Pu and 1 eV on V)", "starting_structure": "a calculated one from the Alexandria database"}, "ground_state": {"method": "r²SCAN+U", "program": "our DFT code", "energy_above_hull_meV_per_atom": 51, "magnetic_order": "ferromagnetic", "kind_of_order_is_decided_in_this_method": false}, "notes_on_the_results": {"notes": ["The basins leave out 5% of the cell, where the density is under 0.001 electrons per bohr³.", "The remaining notes are on the crystal's structure and ground state.", "The ground state's moments on plutonium are the spins alone, without the orbital moments that spin–orbit coupling brings. The real moments on plutonium, and their order, may be quite different, or they may vanish.", "The magnetic order is undecided, since the lowest states are too close to rank with confidence."]}, "run_times": {"this_property": ["Our DFT code, r²SCAN+U single point with Bader charges (12 atoms, 196 k-points, spin-polarised): 28 s on 16 vCPUs (Intel Xeon)."]}}